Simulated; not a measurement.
{"series": "Ions by the loss of X from RuF3X, in the gas", "what_changes": "the ligand X", "about": "These values are gathered from the members' own records, and the series may have further members that aren't given here. A pair of members is compared in the methods that have both. The methods disagree on it if two put it in opposite orders, each by more than any stated margin, and it's otherwise too close to tell if one is within that margin. Signs are counted likewise. A percentage is null where the mean size is within the margin. Agreement between methods doesn't show that they're right.", "quantities": [{"quantity": "the threshold at 0 K of dissociative attachment, with the electron on what is lost, in eV", "methods_and_checks": ["A threshold is the least energy that an electron has to bring for the parts at rest, with no barrier or resonance calculated, and a negative one means that the step gives out energy. Single points in PySCF, in a triple-zeta basis with diffuse functions (quadruple zeta for CCSD(T)), on ωB97X-D3(BJ) structures, with a shared spin–orbit shift and, unless the value is vertical, zero-point energy. A member may never have been made. Each ion has the lowest form that any start reached. Other isomers weren't searched for, and may lie lower. Thresholds of attachment aren't checked against measurements."], "members": [{"member": "e⁻ + RuHF3 → RuF3 + H⁻ (X = H)", "note": "The methods disagree on the spin of RuHF3: the triplet is lower in PBE0-D3(BJ) and r²SCAN-D4, by up to 0.10 eV. The relaxed RuHF3 is taken as the singlet in every method.", "ωB97M-V": 1.55, "PBE0-D3(BJ)": 1.55, "r²SCAN-D4": 1.61, "B2GP-PLYP-D3(BJ)": 1.72, "CCSD(T)": 1.6}, {"member": "e⁻ + RuMeF3 → RuF3 + CH3⁻ (X = Me)", "note": "The singlet of RuMeF3 lies too close to its triplet to be sure of its spin.", "ωB97M-V": 1.97, "PBE0-D3(BJ)": 2.12, "r²SCAN-D4": 2.26, "B2GP-PLYP-D3(BJ)": 2.1, "CCSD(T)": 2.04}, {"member": "e⁻ + RuF4 → RuF3 + F⁻ (X = F)", "ωB97M-V": -0.06, "PBE0-D3(BJ)": 0.24, "r²SCAN-D4": 0.68, "B2GP-PLYP-D3(BJ)": 0.09, "CCSD(T)": 0.16}, {"member": "e⁻ + RuF3Cl → RuF3 + Cl⁻ (X = Cl)", "note": "The singlet of RuF3Cl lies too close to its quintet to be sure of its spin.", "ωB97M-V": -1.38, "PBE0-D3(BJ)": -1.03, "r²SCAN-D4": -0.65, "B2GP-PLYP-D3(BJ)": -1.1, "CCSD(T)": -1.12}, {"member": "e⁻ + RuF3(NH2) → RuF3 + NH2⁻ (X = NH2, amido)", "note": "The singlet of RuF3(NH2) lies too close to its quintet to be sure of its spin. The triplet of RuF3(NH2) lies too close to its quintet to be sure of its spin.", "ωB97M-V": 1.61, "PBE0-D3(BJ)": 1.95, "r²SCAN-D4": 2.21, "B2GP-PLYP-D3(BJ)": 1.76, "CCSD(T)": 1.78}, {"member": "e⁻ + RuF3(OH) → RuF3 + OH⁻ (X = OH, hydroxo)", "note": "The singlet of RuF3(OH) lies too close to its quintet to be sure of its spin.", "ωB97M-V": 0.82, "PBE0-D3(BJ)": 1.15, "r²SCAN-D4": 1.52, "B2GP-PLYP-D3(BJ)": 1.02, "CCSD(T)": 1.01}], "agreement": {"margin": 0.05, "all methods": {"on_each_member's_sign": {"agree": 5, "disagree": 1}, "on_each_pair's_order": {"agree": 13, "disagree": 0, "too_close_to_tell": 2}}, "PBE0-D3(BJ) against ωB97M-V": {"on_each_member's_sign": {"agree": 5, "disagree": 1}, "on_each_pair's_order": {"agree": 15, "disagree": 0}, "mean_difference": 0.245, "mean_absolute_difference_as_percent_of_the_mean_size": 19.9, "mean_absolute_difference_in_changes_between_members_as_percent_of_their_mean_size": 10.4}, "r²SCAN-D4 against ωB97M-V": {"on_each_member's_sign": {"agree": 5, "disagree": 1}, "on_each_pair's_order": {"agree": 14, "disagree": 0, "too_close_to_tell": 1}, "mean_difference": 0.52, "mean_absolute_difference_as_percent_of_the_mean_size": 42.2, "mean_absolute_difference_in_changes_between_members_as_percent_of_their_mean_size": 21.4}, "B2GP-PLYP-D3(BJ) against ωB97M-V": {"on_each_member's_sign": {"agree": 5, "disagree": 1}, "on_each_pair's_order": {"agree": 14, "disagree": 0, "too_close_to_tell": 1}, "mean_difference": 0.18, "mean_absolute_difference_as_percent_of_the_mean_size": 14.6, "mean_absolute_difference_in_changes_between_members_as_percent_of_their_mean_size": 4.1}, "CCSD(T) against ωB97M-V": {"on_each_member's_sign": {"agree": 5, "disagree": 1}, "on_each_pair's_order": {"agree": 15, "disagree": 0}, "mean_difference": 0.16, "mean_absolute_difference_as_percent_of_the_mean_size": 13.0, "mean_absolute_difference_in_changes_between_members_as_percent_of_their_mean_size": 6.8}}}, {"quantity": "the threshold at 0 K of dissociative ionisation, in eV", "methods_and_checks": ["A threshold is the least energy that an electron has to bring for the parts at rest, with no barrier or resonance calculated, and a negative one means that the step gives out energy. Single points in PySCF, in a triple-zeta basis with diffuse functions (quadruple zeta for CCSD(T)), on ωB97X-D3(BJ) structures, with a shared spin–orbit shift and, unless the value is vertical, zero-point energy. A member may never have been made. Each ion has the lowest form that any start reached. Other isomers weren't searched for, and may lie lower. The check that follows covers only the members that are marked as within it. On 16 measured thresholds of dissociative ionisation (of halomethanes, three hydrides and three carbonyls), ωB97M-V is off by a mean of 0.25 eV (2.1%), which passes the limit of 3% that was set beforehand, as do its trends."], "members": [{"member": "e⁻ + RuHF3 → RuF3⁺ + H + 2 e⁻ (X = H)", "note": "The methods disagree on the spin of RuHF3: the triplet is lower in PBE0-D3(BJ) and r²SCAN-D4, by up to 0.10 eV. The relaxed RuHF3 is taken as the singlet in every method. The methods disagree on the spin of RuF3⁺: the quintet is lower in PBE0-D3(BJ) and r²SCAN-D4, by up to 0.10 eV. The relaxed RuF3⁺ is taken as the triplet in every method.", "ωB97M-V": 13.03, "PBE0-D3(BJ)": 12.74, "r²SCAN-D4": 12.63, "B2GP-PLYP-D3(BJ)": 12.82, "CCSD(T)": 13.01}, {"member": "e⁻ + RuMeF3 → RuF3⁺ + CH3 + 2 e⁻ (X = Me)", "note": "The methods disagree on the spin of RuF3⁺: the quintet is lower in PBE0-D3(BJ) and r²SCAN-D4, by up to 0.10 eV. The relaxed RuF3⁺ is taken as the triplet in every method. The singlet of RuMeF3 lies too close to its triplet to be sure of its spin.", "ωB97M-V": 12.74, "PBE0-D3(BJ)": 12.65, "r²SCAN-D4": 12.47, "B2GP-PLYP-D3(BJ)": 12.64, "CCSD(T)": 12.79}, {"member": "e⁻ + RuF4 → RuF3⁺ + F + 2 e⁻ (X = F)", "note": "The methods disagree on the spin of RuF3⁺: the quintet is lower in PBE0-D3(BJ) and r²SCAN-D4, by up to 0.10 eV. The relaxed RuF3⁺ is taken as the triplet in every method.", "ωB97M-V": 13.99, "PBE0-D3(BJ)": 14.06, "r²SCAN-D4": 14.31, "B2GP-PLYP-D3(BJ)": 14.03, "CCSD(T)": 14.19}, {"member": "e⁻ + RuF3Cl → RuF3⁺ + Cl + 2 e⁻ (X = Cl)", "note": "The methods disagree on the spin of RuF3⁺: the quintet is lower in PBE0-D3(BJ) and r²SCAN-D4, by up to 0.10 eV. The relaxed RuF3⁺ is taken as the triplet in every method. The singlet of RuF3Cl lies too close to its quintet to be sure of its spin.", "ωB97M-V": 12.92, "PBE0-D3(BJ)": 13.09, "r²SCAN-D4": 13.26, "B2GP-PLYP-D3(BJ)": 12.99, "CCSD(T)": 13.1}, {"member": "e⁻ + RuF3(NH2) → RuF3⁺ + NH2 + 2 e⁻ (X = NH2, amido)", "note": "The methods disagree on the spin of RuF3⁺: the quintet is lower in PBE0-D3(BJ) and r²SCAN-D4, by up to 0.10 eV. The relaxed RuF3⁺ is taken as the triplet in every method. The singlet of RuF3(NH2) lies too close to its quintet to be sure of its spin. Its own record has more doubts.", "ωB97M-V": 12.99, "PBE0-D3(BJ)": 13.09, "r²SCAN-D4": 13.08, "B2GP-PLYP-D3(BJ)": 12.99, "CCSD(T)": 13.19}, {"member": "e⁻ + RuF3(OH) → RuF3⁺ + OH + 2 e⁻ (X = OH, hydroxo)", "note": "The methods disagree on the spin of RuF3⁺: the quintet is lower in PBE0-D3(BJ) and r²SCAN-D4, by up to 0.10 eV. The relaxed RuF3⁺ is taken as the triplet in every method. The singlet of RuF3(OH) lies too close to its quintet to be sure of its spin.", "ωB97M-V": 13.24, "PBE0-D3(BJ)": 13.33, "r²SCAN-D4": 13.47, "B2GP-PLYP-D3(BJ)": 13.34, "CCSD(T)": 13.49}], "agreement": {"margin": 0.05, "all methods": {"on_each_member's_sign": {"agree": 6, "disagree": 0}, "on_each_pair's_order": {"agree": 12, "disagree": 2, "too_close_to_tell": 1}}, "PBE0-D3(BJ) against ωB97M-V": {"on_each_member's_sign": {"agree": 6, "disagree": 0}, "on_each_pair's_order": {"agree": 12, "disagree": 1, "too_close_to_tell": 2}, "mean_difference": 0.00833, "mean_absolute_difference_as_percent_of_the_mean_size": 1.0, "mean_absolute_difference_in_changes_between_members_as_percent_of_their_mean_size": 39.9}, "r²SCAN-D4 against ωB97M-V": {"on_each_member's_sign": {"agree": 6, "disagree": 0}, "on_each_pair's_order": {"agree": 12, "disagree": 2, "too_close_to_tell": 1}, "mean_difference": 0.0517, "mean_absolute_difference_as_percent_of_the_mean_size": 2.1, "mean_absolute_difference_in_changes_between_members_as_percent_of_their_mean_size": 77.4}, "B2GP-PLYP-D3(BJ) against ωB97M-V": {"on_each_member's_sign": {"agree": 6, "disagree": 0}, "on_each_pair's_order": {"agree": 12, "disagree": 1, "too_close_to_tell": 2}, "mean_difference": -0.0167, "mean_absolute_difference_as_percent_of_the_mean_size": 0.7, "mean_absolute_difference_in_changes_between_members_as_percent_of_their_mean_size": 29.0}, "CCSD(T) against ωB97M-V": {"on_each_member's_sign": {"agree": 6, "disagree": 0}, "on_each_pair's_order": {"agree": 13, "disagree": 1, "too_close_to_tell": 1}, "mean_difference": 0.143, "mean_absolute_difference_as_percent_of_the_mean_size": 1.1, "mean_absolute_difference_in_changes_between_members_as_percent_of_their_mean_size": 25.1}}}, {"quantity": "the threshold at 0 K of dissociative attachment, with the electron on what remains, in eV", "methods_and_checks": ["A threshold is the least energy that an electron has to bring for the parts at rest, with no barrier or resonance calculated, and a negative one means that the step gives out energy. Single points in PySCF, in a triple-zeta basis with diffuse functions (quadruple zeta for CCSD(T)), on ωB97X-D3(BJ) structures, with a shared spin–orbit shift and, unless the value is vertical, zero-point energy. A member may never have been made. Each ion has the lowest form that any start reached. Other isomers weren't searched for, and may lie lower. Thresholds of attachment aren't checked against measurements."], "members": [{"member": "e⁻ + RuHF3 → RuF3⁻ + H (X = H)", "note": "The methods disagree on the spin of RuHF3: the triplet is lower in PBE0-D3(BJ) and r²SCAN-D4, by up to 0.10 eV. The relaxed RuHF3 is taken as the singlet in every method.", "ωB97M-V": -0.68, "PBE0-D3(BJ)": -0.65, "r²SCAN-D4": -0.37, "B2GP-PLYP-D3(BJ)": -0.79, "CCSD(T)": -0.8}, {"member": "e⁻ + RuMeF3 → RuF3⁻ + CH3 (X = Me)", "note": "The singlet of RuMeF3 lies too close to its triplet to be sure of its spin.", "ωB97M-V": -0.97, "PBE0-D3(BJ)": -0.74, "r²SCAN-D4": -0.53, "B2GP-PLYP-D3(BJ)": -0.97, "CCSD(T)": -1.02}, {"member": "e⁻ + RuF4 → RuF3⁻ + F (X = F)", "ωB97M-V": 0.29, "PBE0-D3(BJ)": 0.67, "r²SCAN-D4": 1.3, "B2GP-PLYP-D3(BJ)": 0.43, "CCSD(T)": 0.39}, {"member": "e⁻ + RuF3Cl → RuF3⁻ + Cl (X = Cl)", "note": "CCSD(T) is unsure, since its triples move it by 0.61 eV for this value. The singlet of RuF3Cl lies too close to its quintet to be sure of its spin.", "ωB97M-V": -0.78, "PBE0-D3(BJ)": -0.3, "r²SCAN-D4": 0.26, "B2GP-PLYP-D3(BJ)": -0.61, "CCSD(T)": -0.71}, {"member": "e⁻ + RuF3(NH2) → RuF3⁻ + NH2 (X = NH2, amido)", "note": "The singlet of RuF3(NH2) lies too close to its quintet to be sure of its spin. The triplet of RuF3(NH2) lies too close to its quintet to be sure of its spin.", "ωB97M-V": -0.71, "PBE0-D3(BJ)": -0.3, "r²SCAN-D4": 0.08, "B2GP-PLYP-D3(BJ)": -0.62, "CCSD(T)": -0.62}, {"member": "e⁻ + RuF3(OH) → RuF3⁻ + OH (X = OH, hydroxo)", "note": "The singlet of RuF3(OH) lies too close to its quintet to be sure of its spin.", "ωB97M-V": -0.47, "PBE0-D3(BJ)": -0.06, "r²SCAN-D4": 0.46, "B2GP-PLYP-D3(BJ)": -0.27, "CCSD(T)": -0.32}], "agreement": {"margin": 0.05, "all methods": {"on_each_member's_sign": {"agree": 3, "disagree": 3}, "on_each_pair's_order": {"agree": 12, "disagree": 2, "too_close_to_tell": 1}}, "PBE0-D3(BJ) against ωB97M-V": {"on_each_member's_sign": {"agree": 6, "disagree": 0}, "on_each_pair's_order": {"agree": 12, "disagree": 1, "too_close_to_tell": 2}, "mean_difference": 0.323, "mean_absolute_difference_as_percent_of_the_mean_size": 49.7, "mean_absolute_difference_in_changes_between_members_as_percent_of_their_mean_size": 38.8}, "r²SCAN-D4 against ωB97M-V": {"on_each_member's_sign": {"agree": 3, "disagree": 3}, "on_each_pair's_order": {"agree": 12, "disagree": 2, "too_close_to_tell": 1}, "mean_difference": 0.753, "mean_absolute_difference_as_percent_of_the_mean_size": 115.9, "mean_absolute_difference_in_changes_between_members_as_percent_of_their_mean_size": 75.8}, "B2GP-PLYP-D3(BJ) against ωB97M-V": {"on_each_member's_sign": {"agree": 6, "disagree": 0}, "on_each_pair's_order": {"agree": 12, "disagree": 1, "too_close_to_tell": 2}, "mean_difference": 0.0817, "mean_absolute_difference_as_percent_of_the_mean_size": 18.2, "mean_absolute_difference_in_changes_between_members_as_percent_of_their_mean_size": 29.1}, "CCSD(T) against ωB97M-V": {"on_each_member's_sign": {"agree": 6, "disagree": 0}, "on_each_pair's_order": {"agree": 13, "disagree": 1, "too_close_to_tell": 1}, "mean_difference": 0.04, "mean_absolute_difference_as_percent_of_the_mean_size": 14.9, "mean_absolute_difference_in_changes_between_members_as_percent_of_their_mean_size": 25.1}}}]}